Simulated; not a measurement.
{"material": "amorphous Sn₇₇Zn₁₃Mg₁₀ oxide", "family": "amorphous oxide semiconductors", "design": {"base": "Sn", "second": "Zn", "second_percent": 13, "third": "Mg", "third_percent": 10, "fourth": null, "fourth_percent": 0}, "nominal_atomic_percent": {"Mg": 3.61, "O": 63.9, "Sn": 27.8, "Zn": 4.69}, "method": "One cell of this glass, which learned potentials quenched from the melt and DFT then relaxed. One cell's values scatter about the glass's. Springs kept the hot anions from pairing. So fast a quench leaves more disorder than a real glass has, and the composition may really crystallise or unmix. VASP then calculated the cells in r²SCAN+rVV10 at one k-point, without spin. A cell counts as relaxed if no force is over 0.15 eV/Å. A learned potential proposes how the ions follow a strain or a field, and directions in which it slides are pinned. That can leave one cell's modulus a fifth too high. The moduli are Voigt's averages, an upper bound. Neighbours are counted within 1.32 times the cation's usual distance to its three nearest anions, and their means are over the cations. The mean bond length averages each kind of bond's median. The formation energy is from the elements' crystals and molecules, whose runs had their own cutoff and k-meshes, with no correction. The electrons' responses are plain r²SCAN's. The spectrum is of independent electrons on a finer mesh, with the empty bands raised by HSE06's shift. Tauc's line is fitted where α is 30,000 to 200,000 per cm, and no gap is given where it ends well below the cells' lowest transitions. The index is at 633 nm, from ε∞ in a finite field, with that spectrum's dispersion.", "check_against_measurements": {"summary": "Against measurements on dense films and bulk glasses of oxides and oxynitrides, this method's mean error, and its root-mean-square error in a change, were: density 1% low and 5% (45 cases); Young's modulus 18% low and 21% (29 cases); index 1% high and 3% (34 cases); dielectric constant κ 3% low and 37% (76 cases); Tauc gap 13% low and 23% (31 cases, and 1 with no value). Over amorphous materials of all sorts, they were 1% high and 2% for 50 bond lengths, and 1% high and 13% for 53 coordination numbers. No formation energy or thermal conductivity was compared.", "properties": {"density": {"bar": "met", "least_change_taken_as_resolved": "12%"}, "Young's modulus": {"bar": "missed, with an error in a change of 21% (23% among films), against a bar of 11% and 64% for predicting no change", "least_change_taken_as_resolved": "26%"}, "refractive index": {"bar": "missed, with an error in a change of 4.1% among films, against a bar of 3.5% and 19% for predicting no change", "least_change_taken_as_resolved": "7%"}, "dielectric constant κ": {"bar": "missed, with an error in a change of 37% (45% among films), against a bar of 15% and 90% for predicting no change", "least_change_taken_as_resolved": "57%"}, "mean bond length": {"bar": "missed, with an error in a change of 2.7% among films, against a bar of 2% and 22% for predicting no change", "least_change_taken_as_resolved": "4%"}, "mean coordination number": {"bar": "missed, with an error in a change of 13% (15% among films), against a bar of 10% and 69% for predicting no change", "least_change_taken_as_resolved": "17%"}}}, "atoms_in_the_cell": {"Mg": 4, "O": 65, "Sn": 28, "Zn": 5}, "density_g_per_cm3": 5.855, "youngs_modulus_gpa": 107.563, "mean_coordination": 5.595, "mean_bond_length_angstrom": 2.061, "formation_energy_ev_per_atom": -1.786, "bulk_modulus_gpa": 99.123, "shear_modulus_gpa": 40.77, "failures": [], "structure_from_the_learned_potential": {"cubic_cell_side_angstrom": 11.087, "positions_angstrom": {"Mg": [[3.839, 10.585, 2.148], [6.612, 0.114, 3.213], [1.115, 10.474, 3.215], [1.388, 11.079, 0.227]], "O": [[3.119, 7.359, 5.928], [2.991, 4.947, 9.199], [9.3, 9.049, 5.948], [1.317, 2.902, 7.344], [3.758, 4.147, 3.32], [8.733, 0.03, 10.38], [5.08, 3.342, 9.279], [2.677, 9.172, 3.262], [10.226, 10.812, 3.239], [1.602, 8.506, 7.871], [6.736, 6.458, 10.634], [4.413, 7.106, 3.683], [4.211, 7.418, 8.929], [0.051, 10.419, 7.098], [5.764, 0.083, 6.899], [6.19, 5.619, 8.272], [2.783, 4.997, 6.723], [3.173, 10.219, 6.067], [6.632, 2.172, 3.433], [6.869, 4.829, 3.26], [2.78, 2.107, 9.754], [0.908, 4.342, 5.201], [10.001, 2.001, 5.444], [2.923, 2.016, 4.632], [7.281, 7.533, 2.884], [10.937, 6.677, 6.173], [5.752, 3.799, 0.591], [3.244, 1.158, 7.479], [2.074, 0.661, 2.054], [10.906, 10.052, 0.861], [7.844, 10.874, 4.714], [4.44, 1.839, 1.823], [4.785, 10.882, 4.089], [0.345, 3.969, 10.023], [5.161, 5.364, 5.416], [10.073, 1.923, 8.667], [7.492, 6.042, 5.906], [4.824, 2.932, 6.564], [5.572, 0.835, 10.368], [9.552, 4.947, 3.933], [5.924, 8.515, 5.394], [0.858, 6.21, 8.562], [3.533, 10.016, 9.043], [8.486, 4.216, 10.754], [8.626, 0.333, 7.173], [2.855, 9.86, 0.598], [4.459, 7.395, 0.956], [9.306, 2.677, 2.164], [5.727, 9.028, 10.296], [7.312, 8.786, 7.983], [7.69, 3.189, 5.649], [7.376, 3.356, 8.186], [0.847, 0.303, 4.97], [10.936, 1.687, 0.396], [0.875, 0.11, 9.375], [5.734, 9.913, 1.714], [9.728, 4.388, 7.094], [0.781, 2.923, 3.188], [9.96, 8.924, 9.035], [2.766, 3.69, 0.831], [0.122, 5.032, 1.292], [7.977, 8.842, 0.474], [7.75, 0.483, 1.646], [1.845, 6.19, 3.388], [2.08, 7.069, 0.154]], "Sn": [[2.711, 6.743, 7.859], [7.241, 9.856, 6.325], [6.742, 4.441, 9.922], [9.869, 10.959, 5.229], [3.281, 5.64, 4.764], [4.286, 0.922, 5.731], [1.768, 5.15, 10.804], [0.536, 4.834, 7.173], [10.736, 8.316, 7.288], [3.969, 8.895, 4.807], [4.35, 2.464, 10.93], [9.693, 0.499, 1.472], [0.332, 4.904, 3.289], [0.979, 2.264, 5.258], [6.374, 7.868, 1.188], [3.385, 3.223, 8.039], [5.517, 3.555, 2.557], [8.275, 3.361, 3.732], [9.926, 10.998, 8.767], [8.911, 2.523, 7.181], [10.097, 3.53, 0.428], [6.894, 10.604, 0.104], [6.261, 7.517, 8.975], [3.639, 8.556, 10.529], [2.067, 10.497, 7.788], [6.361, 4.349, 6.671], [6.366, 6.68, 4.372], [2.612, 2.5, 2.549]], "Zn": [[9.3, 5.813, 5.701], [2.845, 7.485, 2.129], [0.821, 2.163, 9.373], [4.964, 0.147, 8.661], [9.755, 8.927, 10.961]]}}, "structure_relaxed_by_dft": {"cubic_cell_side_angstrom": 11.074, "positions_angstrom": {"Mg": [[3.839, 10.589, 2.151], [6.605, 0.103, 3.208], [1.115, 10.459, 3.207], [1.398, 11.067, 0.222]], "O": [[3.113, 7.357, 5.909], [2.99, 4.938, 9.182], [9.297, 9.032, 5.919], [1.312, 2.887, 7.342], [3.761, 4.132, 3.326], [8.708, 0.032, 10.359], [5.063, 3.342, 9.276], [2.673, 9.164, 3.256], [10.212, 10.81, 3.235], [1.595, 8.496, 7.85], [6.729, 6.455, 10.626], [4.422, 7.101, 3.664], [4.21, 7.419, 8.902], [0.041, 10.411, 7.086], [5.759, 0.075, 6.901], [6.174, 5.62, 8.267], [2.773, 4.991, 6.709], [3.174, 10.212, 6.058], [6.63, 2.153, 3.437], [6.866, 4.816, 3.266], [2.776, 2.084, 9.753], [0.887, 4.331, 5.202], [9.968, 2.004, 5.42], [2.914, 2.002, 4.624], [7.297, 7.514, 2.891], [10.932, 6.665, 6.176], [5.755, 3.792, 0.599], [3.242, 1.159, 7.469], [2.063, 0.666, 2.05], [10.898, 10.047, 0.859], [7.829, 10.864, 4.71], [4.435, 1.827, 1.831], [4.786, 10.871, 4.082], [0.343, 3.975, 9.998], [5.153, 5.358, 5.412], [10.058, 1.92, 8.661], [7.484, 6.033, 5.908], [4.817, 2.931, 6.551], [5.555, 0.839, 10.372], [9.534, 4.945, 3.924], [5.917, 8.509, 5.39], [0.857, 6.2, 8.568], [3.505, 10.007, 9.029], [8.481, 4.226, 10.727], [8.605, 0.329, 7.174], [2.863, 9.853, 0.61], [4.467, 7.398, 0.932], [9.291, 2.674, 2.155], [5.719, 9.066, 10.225], [7.353, 8.718, 7.943], [7.664, 3.178, 5.652], [7.36, 3.351, 8.196], [0.846, 0.298, 4.972], [10.923, 1.692, 0.377], [0.87, 0.098, 9.365], [5.726, 9.888, 1.717], [9.709, 4.371, 7.093], [0.775, 2.918, 3.183], [9.952, 8.903, 9.024], [2.769, 3.694, 0.826], [0.128, 5.019, 1.294], [7.959, 8.825, 0.466], [7.74, 0.473, 1.642], [1.848, 6.174, 3.377], [2.079, 7.073, 0.145]], "Sn": [[2.702, 6.741, 7.839], [7.234, 9.843, 6.322], [6.724, 4.441, 9.916], [9.848, 10.949, 5.22], [3.282, 5.637, 4.752], [4.293, 0.929, 5.725], [1.767, 5.153, 10.785], [0.53, 4.816, 7.183], [10.716, 8.311, 7.275], [3.965, 8.889, 4.795], [4.341, 2.459, 10.925], [9.685, 0.508, 1.468], [0.327, 4.898, 3.291], [0.974, 2.259, 5.255], [6.376, 7.854, 1.205], [3.38, 3.214, 8.032], [5.521, 3.537, 2.562], [8.277, 3.34, 3.746], [9.915, 10.984, 8.764], [8.882, 2.51, 7.184], [10.088, 3.533, 0.42], [6.88, 10.59, 0.102], [6.258, 7.514, 8.967], [3.641, 8.564, 10.504], [2.055, 10.493, 7.765], [6.35, 4.349, 6.671], [6.363, 6.675, 4.379], [2.608, 2.504, 2.547]], "Zn": [[9.294, 5.802, 5.699], [2.842, 7.488, 2.107], [0.82, 2.155, 9.376], [4.946, 0.147, 8.661], [9.745, 8.913, 10.955]]}}, "run_times": ["melt and quench on the learned potential PET-MAD-S 1.6 (with VASP's single points, to correct its pressure), 6 runs (100 to 102 atoms): 2,803 to 5,811 s each on 16 vCPUs (AMD EPYC, Intel Xeon).", "r²SCAN+rVV10 relaxation in VASP, 6 runs (100 to 102 atoms): 715 to 992 s each on 16 vCPUs (AMD EPYC, Intel Xeon).", "r²SCAN response to a field in VASP, 4 runs (100 to 102 atoms): 2,662 to 3,398 s each on 16 vCPUs (AMD EPYC).", "r²SCAN+rVV10 force constants in VASP, 4 runs (100 to 102 atoms): 1,030 to 1,859 s each on 16 vCPUs (AMD EPYC, Intel Xeon).", "r²SCAN+rVV10 elastic constants in VASP, 6 runs (100 to 102 atoms): 1,833 to 2,959 s each on 16 vCPUs (AMD EPYC, Intel Xeon).", "HSE06 levels in VASP, 4 runs (100 to 102 atoms): 171 to 370 s each on 16 vCPUs (AMD EPYC, Intel Xeon).", "r²SCAN optical spectrum in VASP, 4 runs (100 to 102 atoms): 1,164 to 1,798 s each on 16 vCPUs (AMD EPYC, Intel Xeon)."]}